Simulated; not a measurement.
{"formula": "MgRu2O6", "space_group": "P4_2/mnm", "property": "surface energy and band edges", "of": {"face": "(1 0 1)", "termination": "O, with RuO at 0.22 Å beneath it as cut"}, "method": {"name": "r²SCAN on a slab, with HSE06 for the band edges that are marked so", "program": "dft", "known_error": "Magnets with a gap are untested, and on ten faces of other crystals ionisation energies were on average 0.8 eV too low in r²SCAN and 0.4 eV off in HSE06, and up to 1.7 and 1.1 too low."}, "notes": ["The slab was started in the crystal's magnetic order, and no other was tried at the face.", "The band edges given are the crystal's own.", "The surface stress is rough: in our test on one face of a metal, it went from 0.8 to 1.9 N/m with the mesh and the thickness.", "The moments are sizes, for each element's outermost atoms, however deep those lie. Each is within a sphere whose radius is about 0.4 of its atom's shortest bond, so a change in that bond at the face changes the value by that alone.", "The cut breaks 17.2 Ru–O (1.94 to 1.95 Å) bonds per nm², for the two new faces together.", "The slab's atoms weren't shaken in DFT, so any distortion that orders the orbitals at the face may have been missed. In our tests with a U on six faces whose ions have a choice of orbitals, shaking lowered two surface energies, by 12 and 23%.", "The slab is bare and stoichiometric. A learned potential (PET-OMat) chose its cut and starting positions, from which r²SCAN relaxed it, with its middle held. A reconstruction may have been missed.", "The remaining notes are on the crystal's structure and ground state.", "r²SCAN can choose the wrong magnetic order, or give one to a crystal that really has none."], "caution": "Some of these results are doubtful; see the notes after them.", "values": {"surface_energy_J_per_m2": 1.35, "ionisation_energy_eV": 6.71, "electron_affinity_eV": 6.48, "ionisation_energy_hse06_eV": 7.48, "electron_affinity_hse06_eV": 6.13, "work_function_eV": 6.41, "gap_at_face_eV": 0.0, "tensile_surface_stress_averaged_over_directions_N_per_m": -2.2, "outer_atoms_move_out_from_slab_middle_A": {"O": 0.92}, "moment_within_spheres_of_topmost_atoms_μB": {"Ru": 0.68}, "their_moment_within_spheres_in_the_crystal_μB": {"Ru": 1.26}}, "structure": {"cell": {"a": 4.603, "c": 9.024}, "sites": [["Mg", "2a", 0, 0, 0], ["Ru", "4e", 0, 0, 0.3291], ["O", "4f", 0.3176, 0.3176, 0], ["O", "8j", 0.2986, 0.2986, 0.3253]], "relaxed_in": "r²SCAN", "starting_structure": "a calculated one from the Open Quantum Materials Database", "slab": {"atoms": 90, "thickness_A": 20.5, "surface_cell": {"a": 4.6, "b": 10.13, "gamma": 90.0}}}, "ground_state": {"method": "r²SCAN", "program": "dft", "energy_above_hull_meV_per_atom": 0, "magnetic_order": "antiferromagnetic"}, "notes_on_the_results": {"notes": ["Relaxing moves O atoms by up to 1.6 Å, so the values are of a face that has rearranged, and may no longer end as it was cut.", "The slab has next to no gap. That may be because its faces have states of their own, but also because its d or f electrons have filled other orbitals than in the crystal, so all its values are doubtful.", "HSE06 was run on a mesh that is coarse for a slab with no gap, so its band edges are less sure.", "The remaining notes are on the crystal's structure and ground state.", "Without a U, the gap in r²SCAN of a compound with moments on an open d shell can be several times too narrow.", "The ground state leaves out spin–orbit coupling, which is strong on Ru, and can change or remove the moments, and with them the order and any gap."]}, "run_times": {"this_property": ["The learned potential PET-OMat, first guess at the structure, which DFT may not use (18 atoms): 8 s on 4 vCPUs (AMD EPYC).", "The learned potential PET-OMat, screening and relaxations of candidate slabs, 4 runs: from 46 s (at most 96 atoms, 1 face) to 6.7 min (at most 96 atoms, 10 faces) on 16 vCPUs (AMD EPYC), summing to 13 min.", "r²SCAN relaxation in a fixed cell, 4 runs (spin-polarised, cell with vacuum): from 6 s (54 atoms, 15 k-points, 7 steps) to 17 s (108 atoms, 24 k-points, 8 steps) on one H100 GPU, summing to 41 s.", "r²SCAN relaxation in a fixed cell, 3 runs (spin-polarised, cell with vacuum): from 2.6 min (72 atoms, 24 k-points, 5 steps) to 4.2 min (90 atoms, 15 k-points, 8 steps) on 16 vCPUs (AMD EPYC), summing to 11 min.", "r²SCAN single point, 3 runs (spin-polarised): from 5 s (54 atoms, 21 k-points, cell with vacuum) to 9 s (72 atoms, 54 k-points, cell with vacuum) on one H100 GPU, summing to 20 s.", "r²SCAN single point (108 atoms, 54 k-points, spin-polarised, cell with vacuum): 4.2 min on 32 vCPUs (AMD EPYC).", "r²SCAN single point, 6 runs (spin-polarised, cell with vacuum): from 33 s (54 atoms, 8 k-points) to 4.0 min (90 atoms, 28 k-points) on 16 vCPUs, summing to 12 min.", "r²SCAN single point, 2 runs (18 atoms, spin-polarised): 48 s (189 k-points) and 2.5 min (224 k-points) on 4 vCPUs.", "HSE06 single point with band energies (18 atoms, 75 k-points, bands at 3 k-points, spin-polarised): 69 s on 16 vCPUs (AMD EPYC).", "r²SCAN single point with band energies, 2 runs (18 atoms, bands at 1 k-point, spin-polarised): 14 s (75 k-points) and 19 s (128 k-points) on 4 vCPUs.", "r²SCAN single point with band energies, 2 runs (90 atoms, spin-polarised, cell with vacuum): 4.1 min (21 k-points, bands at 18 k-points) and 6.8 min (28 k-points, bands at 22 k-points) on 16 vCPUs (AMD EPYC).", "HSE06 single point, with its SCF unconverged (72 atoms, 12 k-points, spin-polarised, cell with vacuum): 7.5 min on 32 vCPUs (AMD EPYC).", "HSE06 single point (72 atoms, 12 k-points, spin-polarised, cell with vacuum): 74 min on 32 vCPUs (AMD EPYC).", "HSE06 single point, 2 runs (54 atoms, 8 k-points, spin-polarised, cell with vacuum): 48 to 51 min each on 16 vCPUs (AMD EPYC).", "Together these used 85 vCPU-hours and 61 s of an H100.", "These runs were for 3 cuts of its faces together."]}}